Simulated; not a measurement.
{"formula": "C6O10N10F2", "space_group": "P2_1/c", "property": "relaxed structure and formation energy", "method": {"name": "r²SCAN+rVV10", "program": "dft", "known_error": "On crystals of molecules or chains in our tests, it missed measured formation enthalpies by 0.07 eV per atom and volumes by 3% on average."}, "notes": ["A learned potential took the relaxation's first steps, and DFT finished it. No distortion of lower symmetry was looked for, except any that an order of spins or orbitals brings, so the crystal may be unstable against one.", "The hull is built from a list of measured and predicted phases of these elements, in the same method. Most of those were relaxed by a learned potential and then loosely by DFT, which in a few left the potential's cell as it was.", "The cohesive energy is relative to free atoms, and not to free molecules.", "A label such as C1 counts that element's sites, in the structure's order.", "The formation energy is relative to graphite, O₂ molecules, N₂ molecules and F₂ molecules.", "Our list of phases has no other structure of this formula, so none was compared.", "In a crystal of molecules, the gap in r²SCAN+rVV10 was typically 35 to 45% narrower than by G₀W₀ in our tests."], "values": {"formation_energy_eV_per_atom": -0.03, "energy_above_hull_meV_per_atom": 909, "cohesive_energy_eV_per_atom": 4.48, "band_gap_eV": 2.54, "gap_is_direct": true, "least_direct_gap_eV": 2.54, "density_g_per_cm3": 2.02, "volume_Å3_per_atom": 12.05, "magnetic_order": "none", "dimensions_of_bonding": 0, "is_polar": false, "nearest_neighbours_Å": {"O–N": 1.21, "N–N": 1.26, "C–N": 1.3, "C–F": 1.32}, "neighbours": {"C1": "2 N at 1.31 and 1.38 Å and 1 C at 1.43 Å", "C2": "1 F at 1.32 Å, 1 C at 1.48 Å and 2 N at 1.55 and 1.56 Å", "C3": "1 N at 1.30 Å and 2 C at 1.43 and 1.48 Å", "O1, O2, O3 and O5": "1 N at 1.21 Å", "O4": "2 N at 1.35 and 1.37 Å (112° apart)", "N1 and N4": "2 O at 1.21 Å (129° apart) and 1 C at 1.55 to 1.56 Å", "N2": "1 N at 1.26 Å and 1 C at 1.38 Å (N–N–C 112°)", "N3 and N5": "1 C at 1.30 to 1.31 Å and 1 O at 1.35 to 1.37 Å (C–N–O 106°)", "F": "1 C at 1.32 Å"}, "lowest_mixture_of_other_formulas": [{"formula": "CO2", "space_group": "Pa-3", "share_of_atoms": 0.536, "formation_energy_eV_per_atom": -1.384, "structure_is_from": "the Materials Project"}, {"formula": "N2", "space_group": "P4_2/mnm", "share_of_atoms": 0.357, "formation_energy_eV_per_atom": -0.047, "structure_is_from": "the Materials Project"}, {"formula": "CF4", "space_group": "C2/c", "share_of_atoms": 0.089, "formation_energy_eV_per_atom": -2.036, "structure_is_from": "the Materials Project"}, {"formula": "C", "share_of_atoms": 0.018}], "energy_above_that_mixture_meV_per_atom": 909}, "measured": ["Measured at 150 K: a = 7.287 Å, b = 7.760 Å, c = 14.407 Å and β = 119.43° (Tang et al., RSC Adv., 2016; COD 7226625). The relaxed volume is 4.9% smaller. In the measured cell, the relaxed fractional coordinates put every atom within 0.20 Å of its measured place.", "Measured: volume 12.67 Å³/atom (150 K, diffraction)."], "structure": {"cell": {"a": 7.106, "b": 7.616, "c": 14.173, "beta": 118.44}, "sites": [["C", "4e", 0.1989, 0.138, 0.0081], ["C", "4e", 0.2331, 0.2422, 0.6908], ["C", "4e", 0.2761, 0.2463, 0.5982], ["O", "4e", 0.0645, 0.7098, 0.7813], ["O", "4e", 0.0718, 0.5762, 0.9191], ["O", "4e", 0.3355, 0.5391, 0.269], ["O", "4e", 0.4335, 0.1915, 0.5064], ["O", "4e", 0.4395, 0.6761, 0.6585], ["N", "4e", 0.0072, 0.1691, 0.6599], ["N", "4e", 0.049, 0.0045, 0.973], ["N", "4e", 0.3003, 0.1746, 0.9537], ["N", "4e", 0.3932, 0.1119, 0.7766], ["N", "4e", 0.4189, 0.1431, 0.5955], ["F", "4e", 0.2566, 0.1048, 0.2386]], "relaxed_in": "r²SCAN+rVV10", "before_relaxation": {"source": "a measured one from the Crystallography Open Database", "space_group": "P2_1/c", "cell": {"a": 7.287, "b": 7.76, "c": 14.407, "beta": 119.43}, "sites": [["C", "4e", 0.1968, 0.1371, 0.0096], ["C", "4e", 0.2284, 0.2396, 0.6893], ["C", "4e", 0.2739, 0.2488, 0.599], ["O", "4e", 0.0648, 0.7053, 0.7876], ["O", "4e", 0.0778, 0.594, 0.9294], ["O", "4e", 0.3182, 0.539, 0.2613], ["O", "4e", 0.4292, 0.196, 0.5095], ["O", "4e", 0.4532, 0.6661, 0.6608], ["N", "4e", 0.0051, 0.1736, 0.6536], ["N", "4e", 0.0467, 0.004, 0.9732], ["N", "4e", 0.2949, 0.1709, 0.9562], ["N", "4e", 0.3793, 0.1083, 0.7722], ["N", "4e", 0.4152, 0.1479, 0.5978], ["F", "4e", 0.2544, 0.1109, 0.24]]}}, "notes_on_the_results": {"notes": ["The strongest bonds, judged by their lengths, form separate C₆O₁₀N₁₀F₂ groups, and the shortest contact between those is O–O at 2.78 Å.", "No moments survive from a start with parallel spins.", "The band gap is direct, at Γ."]}, "run_times": {"relaxation_and_ground_state": ["The learned potential PET-MAD, first guess at the structure, which DFT may not use (56 atoms): 31 s on 4 vCPUs (AMD EPYC).", "r²SCAN+rVV10 single point (56 atoms, 18 k-points, spin-polarised): 85 s on 16 vCPUs (AMD EPYC).", "r²SCAN+rVV10 relaxation, 2 runs (56 atoms): 1.8 min (75 k-points, 2 steps) and 6.5 min (18 k-points, 19 steps) on 16 vCPUs (Intel Xeon).", "r²SCAN+rVV10 single point with band energies, 2 runs (56 atoms, 18 k-points): 21 s (bands at 5 k-points) and 59 s (bands at 66 k-points) on 16 vCPUs (Intel Xeon).", "Together these used 3.0 vCPU-hours."]}}